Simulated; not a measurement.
{"formula": "Sc2Mg2AuHgZn2", "space_group": "P-4m2", "property": "relaxed structure and formation energy", "method": {"name": "r²SCAN", "program": "our DFT code", "known_error": "On alloys and other crystals with few anions or none in our tests, it missed measured formation enthalpies by 0.05 eV per atom and volumes by 1.5% on average. Its competing phases and elements may have used any of our builds. Put on one zero, their energies agreed within 0.13 meV per atom in nine of ten, but about one magnetic run in fifty ended in another state."}, "notes": ["A learned potential took the relaxation's first steps, and DFT finished it. No distortion of lower symmetry was looked for, except any that an order of spins or orbitals brings, so the crystal may be unstable against one.", "The values with spin–orbit coupling rest on a further run, with no atom moved. All the others leave it out. In our tests on six compounds, our DFT code and VASP differed by 0.01 eV per atom on average in the coupling's effect on the formation energy.", "The hull is built from a list of measured and predicted phases of these elements, in the same method. Most of those were relaxed by a learned potential and then loosely by DFT, which in a few left the potential's cell as it was.", "In our tests the cohesive energies of 22 transition metals missed by 0.4 eV per atom on average, and a compound carries its elements' errors in proportion.", "The states at the Fermi level are averaged over about 0.1 eV.", "A label such as Zn1 counts that element's sites, in the structure's order.", "Our list of phases has no other structure of this formula, so none was compared."], "values": {"formation_energy_eV_per_atom": -0.477, "energy_above_hull_meV_per_atom": 5, "cohesive_energy_eV_per_atom": 2.76, "band_gap_eV": 0.0, "states_at_fermi_level_per_eV_per_atom": 0.29, "unenhanced_sommerfeld_coefficient_mJ_per_K2_per_mol_of_atoms": 0.69, "density_g_per_cm3": 7.51, "volume_Å3_per_atom": 18.42, "magnetic_order": "none", "formation_energy_with_spin_orbit_eV_per_atom": -0.505, "band_gap_with_spin_orbit_eV": 0.0, "states_at_fermi_level_with_spin_orbit_per_eV_per_atom": 0.29, "dimensions_of_bonding": 3, "is_polar": false, "nearest_neighbours_Å": {"Sc–Au": 2.85, "Sc–Zn": 2.85, "Mg–Au": 2.86, "Mg–Zn": 2.86, "Mg–Hg": 2.91}, "neighbours": {"Sc": "2 Au at 2.85 Å, 4 Zn (2 at 2.85 and 2 at 2.91 Å), 2 Hg at 2.91 Å and 6 Mg (1 at 3.23, 4 at 3.33 and 1 at 3.41 Å)", "Mg": "2 Au at 2.86 Å, 4 Zn (2 at 2.86 and 2 at 2.91 Å), 2 Hg at 2.91 Å and 6 Sc (1 at 3.23, 4 at 3.33 and 1 at 3.41 Å)", "Au": "4 Sc at 2.85 Å, 4 Mg at 2.86 Å and 6 Zn (2 at 3.32 and 4 at 3.33 Å)", "Hg": "4 Mg at 2.91 Å, 4 Sc at 2.91 Å and 6 Zn (2 at 3.32 and 4 at 3.33 Å)", "Zn1": "4 Sc at 2.85 Å, 4 Mg at 2.86 Å, 2 Hg at 3.32 Å and 4 Au at 3.33 Å", "Zn2": "4 Mg at 2.91 Å, 4 Sc at 2.91 Å, 2 Au at 3.32 Å and 4 Hg at 3.33 Å"}, "lowest_mixture_of_other_formulas": [{"formula": "ScZn2", "space_group": "P6/mmm", "share_of_atoms": 0.375, "formation_energy_eV_per_atom": -0.407, "structure_is_by_analogy": true}, {"formula": "ScMgHg2", "space_group": "Fm-3m", "share_of_atoms": 0.25, "formation_energy_eV_per_atom": -0.435, "structure_is_from": "the Materials Project"}, {"formula": "Mg3Au", "space_group": "P6_3cm", "share_of_atoms": 0.167, "formation_energy_eV_per_atom": -0.434, "structure_is_from": "the Materials Project"}, {"formula": "ScMgAu", "space_group": "Pnma", "share_of_atoms": 0.125, "formation_energy_eV_per_atom": -0.667, "structure_is_from": "OQMD"}, {"formula": "ScMgAu2", "space_group": "Fm-3m", "share_of_atoms": 0.083, "formation_energy_eV_per_atom": -0.781, "structure_is_from": "the Materials Project"}], "energy_above_that_mixture_meV_per_atom": 5}, "structure": {"cell": {"a": 4.711, "c": 6.64}, "sites": [["Sc", "2g", 0, 0.5, 0.2428], ["Mg", "2g", 0, 0.5, 0.7565], ["Au", "1a", 0, 0, 0], ["Hg", "1c", 0.5, 0.5, 0.5], ["Zn", "1b", 0.5, 0.5, 0], ["Zn", "1d", 0, 0, 0.5]], "relaxed_in": "r²SCAN", "before_relaxation": {"source": "a calculated one from the Open Quantum Materials Database", "space_group": "P-4m2", "cell": {"a": 4.747, "c": 6.68}, "sites": [["Sc", "2g", 0, 0.5, 0.2419], ["Mg", "2g", 0, 0.5, 0.7567], ["Au", "1a", 0, 0, 0], ["Hg", "1c", 0.5, 0.5, 0.5], ["Zn", "1b", 0.5, 0.5, 0], ["Zn", "1d", 0, 0, 0.5]]}}, "notes_on_the_results": {"notes": ["The formation energy is relative to hcp Sc (ferromagnetic in r²SCAN, unlike the real metal; the moments lower that metal by about 40 meV per Sc atom), hcp Mg, fcc Au, solid Hg and hcp Zn.", "No lower state came from starting with parallel or opposed spins."]}, "run_times": {"relaxation_and_ground_state": ["The learned potential PET-MAD, first guess at the structure, which DFT may not use (8 atoms): 14 s on 4 vCPUs (AMD EPYC).", "Our DFT code, r²SCAN single point, 10 runs: from 12 s (8 atoms, 216 k-points, light settings) to 70 s (16 atoms, 128 k-points, spin-polarised, light settings) on 4 vCPUs (Intel Xeon), summing to 5.0 min.", "Our DFT code, r²SCAN single point, 2 runs (16 atoms, spin-polarised, light settings): 25 s (128 k-points) and 35 s (108 k-points) on 16 vCPUs (Intel Xeon).", "Our DFT code, r²SCAN relaxation (8 atoms, 256 k-points, 5 steps): 27 s on 4 vCPUs (Intel Xeon).", "Our DFT code, r²SCAN relaxation (8 atoms, 640 k-points, 4 steps): 15 s on 16 vCPUs (Intel Xeon).", "Our DFT code, r²SCAN single point with band energies (8 atoms, 294 k-points, bands at 157 k-points): 44 s on 4 vCPUs (Intel Xeon).", "Our DFT code, r²SCAN single point with density of states (8 atoms, 108 k-points, 864-point k-mesh for the density of states): 25 s on 4 vCPUs (Intel Xeon).", "Our DFT code, r²SCAN+SOC single point with density of states (8 atoms, 108 k-points, 864-point k-mesh for the density of states): 27 s on 16 vCPUs (Intel Xeon).", "Together these used 54 vCPU-minutes."]}}